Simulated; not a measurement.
{"formula": "Pd9Si2", "space_group": "Pnma", "property": "electric field gradients and quadrupole couplings", "method": {"name": "r²SCAN", "program": "our DFT code", "known_error": "In our tests on 74 crystals, 83 quadrupole couplings of various elements lay typically 10% from the measured ones, and within 25% four times in five, though small ones can be far off."}, "notes": ["The gradients are for atoms at rest. Vzz is the tensor's principal value of largest size. A coupling is the size of eQVzz/h, for the isotope's tabulated quadrupole moment Q (Stone, IAEA, INDC(NDS)-0833, 2021). A site's number counts its element's sites in the structure's order."], "caution": "Some of these results are doubtful; see the notes after them.", "values": {"sites": {"Pd1": {"Vzz_1e21_V_per_m2": 3.61, "asymmetry": 0.47, "Vzz_axis": "at 17° to its shortest bond (to Si)", "isotope": "105Pd", "quadrupole_coupling_size_MHz": 57.6, "highest_NQR_line_MHz": 16.6}, "Pd2": {"Vzz_1e21_V_per_m2": -2.23, "asymmetry": 0.98, "isotope": "105Pd", "quadrupole_coupling_size_MHz": 35.6, "highest_NQR_line_MHz": 9.46}, "Pd3": {"Vzz_1e21_V_per_m2": -3.01, "asymmetry": 0.99, "isotope": "105Pd", "quadrupole_coupling_size_MHz": 48.1, "highest_NQR_line_MHz": 12.7}, "Pd4": {"Vzz_1e21_V_per_m2": 3.54, "asymmetry": 0.27, "Vzz_axis": "at 18° to its shortest bond (to Si)", "isotope": "105Pd", "quadrupole_coupling_size_MHz": 56.6, "highest_NQR_line_MHz": 16.7}, "Pd5": {"Vzz_1e21_V_per_m2": 2.5, "asymmetry": 0.39, "Vzz_axis": "at 14° to its shortest bond (to Si)", "isotope": "105Pd", "quadrupole_coupling_size_MHz": 39.9, "highest_NQR_line_MHz": 11.6}, "Pd6": {"Vzz_1e21_V_per_m2": -3.65, "asymmetry": 0.8, "Vzz_axis": "at 88° to its shortest bond (to Si)", "isotope": "105Pd", "quadrupole_coupling_size_MHz": 58.3, "highest_NQR_line_MHz": 15.9}, "Si1": {"Vzz_1e21_V_per_m2": 2.37, "asymmetry": 0.91}, "Si2": {"Vzz_1e21_V_per_m2": 2.36, "asymmetry": 0.92}}}, "structure": {"cell": {"a": 9.073, "b": 7.464, "c": 9.455}, "sites": [["Pd", "4c", 0.0503, 0.25, 0.1641], ["Pd", "4c", 0.0591, 0.25, 0.4694], ["Pd", "4c", 0.3506, 0.25, 0.5679], ["Pd", "8d", 0.1016, 0.566, 0.3191], ["Pd", "8d", 0.1126, 0.0574, 0.9062], ["Pd", "8d", 0.1826, 0.5588, 0.6229], ["Si", "4c", 0.1294, 0.25, 0.7114], ["Si", "4c", 0.2733, 0.25, 0.3217]], "relaxed_in": "r²SCAN", "starting_structure": "a calculated one from the Materials Project"}, "ground_state": {"method": "r²SCAN", "program": "our DFT code", "energy_above_hull_meV_per_atom": 0, "magnetic_order": "none"}, "notes_on_the_results": {"notes": ["By Löwdin's projections, Pd1's d orbitals hold 9.35 electrons, and dxy + dx²−y² − (dxz + dyz)/2 − dz² is +0.13, with z along the axis of Vzz; Pd4's d orbitals hold 9.37 electrons, and dxy + dx²−y² − (dxz + dyz)/2 − dz² is +0.10, with z along the axis of Vzz; Pd6's d orbitals hold 9.33 electrons, and dxy + dx²−y² − (dxz + dyz)/2 − dz² is −0.09, with z along the axis of Vzz. These counts move charge from anions to cations, so they compare only between sites with like neighbours, and to about 0.03 electron. A positive imbalance makes Vzz more positive, but uneven p orbitals, which aren't counted, often outweigh it.", "The gradient at Pd1, Pd2, Pd3, Pd4, Pd5 and Pd6 is what is left of large parts that cancel. In our repeats of gradients over 0.3 × 10²¹ V/m² that passed our other checks, our DFT code's and VASP's sizes differed by over a quarter at 3 of 36 sites of Pd and 12 of 55 of Pt.", "At Si1 and Si2, a coarser mesh of k-points may change the gradient by up to a quarter, or by 0.04 × 10²¹ V/m² where it is small.", "Where the asymmetry is near 1, Vzz's sign and axis say little."]}, "run_times": {"this_property": ["Our DFT code, r²SCAN single point with electric field gradients, 2 runs (44 atoms): 45 s (96 k-points) and 64 s (160 k-points) on 16 vCPUs (AMD EPYC).", "Our DFT code, r²SCAN single point (44 atoms, 160 k-points): 1.8 min on 16 vCPUs (AMD EPYC).", "Together these used 58 vCPU-minutes."]}}